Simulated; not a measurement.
{"film": "amorphous La₂Hf₂O₇", "guest": "Ca", "method": "Plane-wave PAW DFT in our DFT code, at Γ, in fixed periodic cells with one added atom of the guest. Many starts were proposed by a learned potential, and r²SCAN found every structure here, with a cutoff of 330 eV, coarse grids and a held total spin. Energies are single points at those structures, with a free spin and the program's search for lower electronic states, in r²SCAN, r²SCAN+rVV10 and PBEsol at 570 eV, and in HSE06 and DD-PBE0 at 510 eV. (The cutoffs are smooth, and the program's warnings quote their upper ends, 10% higher.) Another method may prefer another site, spin or path than r²SCAN's. DD-PBE0 is PBE0 with 1/ε∞ of exact exchange, here 0.24. A full shell with a wide gap was tested for a magnetic state only in r²SCAN. There is no spin–orbit coupling, and no thermal or zero-point term. A cell's highest filled and lowest empty Kohn–Sham levels are given where they lie at the guest, shifted for its images, which can put them outside the gap.", "cells": "The film is modelled by 6 periodic cells, with no surface, which were chosen from 8 for a low energy and a wide gap. First the learned potential PET-MAD-S 1.6 quenched them from the melt at a median rate of about 80 K/ps, with springs to keep hot anions from pairing. r²SCAN, in an earlier build of our DFT code, then aged each by keeping whichever of over 100 local disturbances lowered it, and r²SCAN+rVV10 relaxed it to zero stress. This record uses 2 of them.", "check_against_measurements": "We found no measured energy of solution or charge level to check these against. Ten ions' bonds in silica, two silicate glasses and As₂Se₃ were a mean of 3.7% from those in X-ray absorption, and mostly too long, which missed our mark of 3%. The measured ions have compensating charges nearby, which these lack, and six are in a glass of another composition.", "known_errors": "Cells scatter by a median 0.14 eV, and in 10 trials another seed's first search moved the stablest energy by a mean of 0.15 eV (each about 6% of a typical one), and at worst by 0.65 eV. In cells four times as large, 9 energies at charge +1 moved by a mean of 0.02 eV (about 1%), 16 at +2 by 0.10 eV (2%), and 10 at higher charges by 0.25 eV (5%), and at worst by 0.53 eV. About a tenth of charged sites have a potential that is centred away from the guest, and can be further off. VASP's r²SCAN, at the same structures, differed from 21 energies of solution by a mean of 0.04 eV (1.5%). A search twice as hard found a site over 0.1 eV lower for 16 of 81 charges, and ended that much higher for 3. Real films have rarer and deeper sites, and other defects, than a few small cells do, and their density may differ.", "film_alone": {"atoms_in_a_cell": {"Hf": 20, "La": 20, "O": 70}, "density_g_per_cm3": 7.73, "r²SCAN_permittivity_at_Γ_as_a_median_of_three_cells": {"static": 21.91, "optical": 4.13}, "gap_at_Γ_eV": {"r²SCAN": 4.1, "r²SCAN+rVV10": 4.03, "PBEsol": 3.6, "HSE06": 5.19, "DD-PBE0": 5.84}}, "definitions": "An energy of solution is that of moving one atom from its own crystal (fcc Ca, relaxed in each semilocal method on a dense mesh), or from the vacuum, to the lowest site found in a cell. Any electrons go to or from the middle of that method's gap. A real contact sets another Fermi level, and each eV higher adds the charge × 1 eV, so a negative energy needn't mean that the metal dissolves. A charge is the whole cell's, and needn't be the guest's oxidation state. Its images are corrected by Kumagai and Oba's scheme. Charges from 0 to +2 were tried. A learned potential relaxed over 100 starts in a cell, in its voids and its bonds, and at each charge r²SCAN relaxed the lowest few and some others. In cell 1 r²SCAN also started from low sites found there for Cr, Mg and Ir. In cell 2 r²SCAN also started from low sites found there for Au, Mn and Pb. The guest replaces no atom, so a slow reaction with the film could end lower. A charge has values only if r²SCAN leaves no loose electron, hole or spin in the film in at least half of the cells, though the film's own bonds may take up or give a pair of electrons. A level under 0 or over the gap lies in a band. Two of the film's atoms count as bonded up to 0.33 Å over their covalent radii's sum, unless both are Si, Ge, B or P and they share two or more N, O or C neighbours. A bond is listed as broken or made only if their distance also changes by over 0.5 Å, and a metal's contacts with metals, Si or Ge aren't listed.", "stablest_charge_at_mid-gap": {"r²SCAN": "+2", "r²SCAN+rVV10": "+2", "PBEsol": "+2", "HSE06": "+2", "DD-PBE0": "+2"}, "its_mean_energy_of_solution_eV": {"from_its_crystal": {"r²SCAN": -3.36, "r²SCAN+rVV10": -3.66, "PBEsol": -3.24}, "from_the_free_atom": {"r²SCAN": -5.46, "r²SCAN+rVV10": -5.9, "PBEsol": -5.35, "HSE06": -5.22, "DD-PBE0": -5.26}}, "mean_charge_levels_over_the_valence_edge_eV": {"r²SCAN": {"+2/+1": 3.57}, "r²SCAN+rVV10": {"+2/+1": 3.53}, "PBEsol": {"+2/+1": 3.23}, "HSE06": {"+2/+1": 4.35}, "DD-PBE0": {"+2/+1": 4.69}}, "methods_agree_on": {"the_stablest_charge": true, "the_sign_from_its_crystal": true, "the_sign_from_the_free_atom": true}, "by_charge": {"+1": {"mean_from_its_crystal_eV": {"r²SCAN": -1.84, "r²SCAN+rVV10": -2.15, "PBEsol": -1.81}, "mean_from_the_free_atom_eV": {"r²SCAN": -3.94, "r²SCAN+rVV10": -4.38, "PBEsol": -3.92, "HSE06": -3.47, "DD-PBE0": -3.49}, "r²SCAN_lowest_sites": {"cell 1": {"from_its_crystal_eV": -1.59, "charge_correction_in_that_eV": 0.11, "film's_bonds_changed": {"broken": {"Hf–O": 1, "La–O": 7}, "made": {"Hf–O": 1, "La–O": 4}}, "neighbours_Å": "O 2.28, O 2.33, O 2.34, O 2.34, O 2.65, O 2.66, La 3.43", "guest's_Bader_charge_e": 1.47, "cell's_moment_μB": 1.0, "guest's_Hirshfeld_moment_μB": 0.17, "atoms_within_3.6_Å_of_the_guest_xyz": "O 0.51 1.93 -1.10; O -1.68 0.03 -1.61; O -1.72 1.33 0.86; O 1.14 0.61 1.95; O 2.61 0.07 -0.48; O -1.89 -1.76 0.65; Hf -2.97 -0.22 -0.15; Hf 2.81 -0.43 1.49; La 0.72 2.88 1.29; La 0.68 -3.14 -1.20; Hf 2.46 1.81 -1.60"}, "cell 2": {"from_its_crystal_eV": -2.09, "charge_correction_in_that_eV": 0.13, "film's_bonds_changed": {"broken": {"Hf–O": 1, "La–O": 14}, "made": {"Hf–O": 2, "La–O": 8}}, "neighbours_Å": "O 2.24, O 2.26, O 2.31, O 2.33, O 2.55, La 3.61", "guest's_Bader_charge_e": 1.57, "cell's_moment_μB": 1.0, "guest's_Hirshfeld_moment_μB": 0.02, "atoms_within_3.6_Å_of_the_guest_xyz": "O 0.67 2.12 -0.29; O 1.13 -0.65 1.85; O -1.72 0.63 1.40; O -0.18 -1.94 -1.28; O 1.21 0.35 -2.21; O -3.22 0.28 -0.80; Hf 0.74 -1.42 -3.01; O -1.29 -2.48 2.12; Hf 1.55 2.37 -2.14; La 2.21 1.29 2.47; La -3.10 -1.38 1.18"}}}, "+2": {"mean_from_its_crystal_eV": {"r²SCAN": -3.36, "r²SCAN+rVV10": -3.66, "PBEsol": -3.24}, "mean_from_the_free_atom_eV": {"r²SCAN": -5.46, "r²SCAN+rVV10": -5.9, "PBEsol": -5.35, "HSE06": -5.22, "DD-PBE0": -5.26}, "r²SCAN_lowest_sites": {"cell 1": {"from_its_crystal_eV": -3.1, "charge_correction_in_that_eV": 0.35, "film's_bonds_changed": {"broken": {"Hf–O": 1, "La–O": 8}, "made": {"Hf–O": 1, "La–O": 6}}, "neighbours_Å": "O 2.25, O 2.31, O 2.34, O 2.34, O 2.54, O 2.57, La 3.49", "guest's_Bader_charge_e": 1.55, "cell's_moment_μB": 0, "atoms_within_3.6_Å_of_the_guest_xyz": "O 0.52 1.92 -1.05; O -1.69 0.05 -1.57; O -1.70 1.32 0.91; O 1.10 0.50 2.01; O 2.51 -0.02 -0.42; O -1.76 -1.74 0.68; Hf -2.95 -0.23 -0.10; La 0.71 2.84 1.34; Hf 2.86 -0.38 1.59; Hf 2.46 1.77 -1.55; La 0.68 -3.21 -1.19; La -0.85 1.52 -3.12"}, "cell 2": {"from_its_crystal_eV": -3.61, "charge_correction_in_that_eV": 0.35, "film's_bonds_changed": {"broken": {"Hf–O": 1, "La–O": 13}, "made": {"Hf–O": 2, "La–O": 8}}, "neighbours_Å": "O 2.25, O 2.25, O 2.31, O 2.35, O 2.54, La 3.62", "guest's_Bader_charge_e": 1.58, "cell's_moment_μB": 0, "atoms_within_3.6_Å_of_the_guest_xyz": "O 0.56 2.15 -0.35; O 1.14 -0.63 1.84; O -1.75 0.64 1.36; O -0.22 -1.93 -1.31; O 1.16 0.34 -2.23; O -3.20 0.25 -0.85; Hf 0.74 -1.43 -3.04; O -1.30 -2.45 2.08; Hf 1.49 2.36 -2.17; La 2.23 1.30 2.47; La -3.12 -1.37 1.14"}}}}, "charges_with_no_value": {"0": "In r²SCAN an electron lies in the film, away from the guest, in most or all of the cells."}, "doubts": ["Some of these results are doubtful; see the notes after them."], "notes_on_the_results": {"doubts": ["At charge +1 in cell 2, in PBEsol, an electron lies in the film, away from the guest.", "At charge +1 in cell 2, the charge may only just stay at the guest, as it didn't in the search's first look, which can have been at another site."]}, "run_times": ["the guest's starting places, by geometry alone, 2 runs: 5 to 7 s each on 4 vCPUs (AMD EPYC 9755).", "relaxations with a learned potential, and not DFT, 12 runs (111 atoms): 5 to 17 s each on one shared H100.", "relaxations at each charge, in r²SCAN at the searches' cutoff, in our DFT code, 2 runs (111 atoms): 66 to 72 s each on one H100.", "relaxations at each charge, in r²SCAN at the searches' cutoff, in our DFT code, 7 runs (111 atoms): 427 to 1,033 s each on 4 vCPUs (AMD EPYC 9755).", "single points in r²SCAN, then r²SCAN+rVV10, then PBEsol, with the search for lower states, in our DFT code, 8 runs (110 to 111 atoms): 225 to 2,174 s each on 8 vCPUs (AMD EPYC 9755, Intel Xeon).", "single points in HSE06, then DD-PBE0, with the search for lower states, in our DFT code, 8 runs (110 to 111 atoms): 18 to 73 s each on one H100.", "relaxations of the film with the guest taken out, in r²SCAN at the searches' cutoff, in our DFT code, 3 runs (110 atoms): 330 to 926 s each on 4 vCPUs (AMD EPYC 9755).", "single points in r²SCAN, with the search for lower states, in our DFT code, 3 runs (110 atoms): 300 to 436 s each on 8 vCPUs (AMD EPYC 9755).", "the free atom in r²SCAN, in our DFT code (1 atoms): 54 s on 8 vCPUs (AMD EPYC).", "the free atom in r²SCAN+rVV10, in our DFT code (1 atoms): 56 s on 8 vCPUs (AMD EPYC).", "the free atom in PBEsol, in our DFT code (1 atoms): 7 s on 8 vCPUs (AMD EPYC).", "the free atom in HSE06, in our DFT code (1 atoms): 33 s on 8 vCPUs (AMD EPYC).", "the free atom in DD-PBE0, in our DFT code (1 atoms): 71 s on 8 vCPUs (AMD EPYC).", "the guest's own crystal, relaxed in r²SCAN, in our DFT code (1 atoms): 35 s on 8 vCPUs (AMD EPYC).", "the guest's own crystal, relaxed in r²SCAN+rVV10, in our DFT code (1 atoms): 47 s on 8 vCPUs (AMD EPYC).", "the guest's own crystal, relaxed in PBEsol, in our DFT code (1 atoms): 14 s on 8 vCPUs (AMD EPYC)."]}